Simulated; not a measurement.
{"series": "Crystals in I4/mmm with 2 Ni, 1 Sr and 2 X in the primitive cell: Hall coefficients", "what_changes": "the element X, and at times its site or the structure's type", "about": "These values are gathered from the members' own records, and the series may have further members that aren't given here. A pair of members is compared in the methods that have both. The methods disagree on it if two put it in opposite orders, each by more than any stated margin, and it's otherwise too close to tell if one is within that margin. Signs are counted likewise. A percentage is null where the mean size is within the margin. Agreement between methods doesn't show that they're right.", "quantities": [{"quantity": "the mean weak-field Hall coefficient at 295 K, for equal mean free paths, in 1e-10 m³/C", "methods_and_checks": ["Plane-wave PAW DFT, on perfect crystals at zero pressure, some of which may really be disordered, or stable only at another pressure or temperature. The main method is r²SCAN. Every method takes the main one's 0 K lattice. The transport is semiclassical, and the scattering isn't calculated: all states are assumed to have equal paths. The mean is a third of the Hall tensor's trace, and is negative for electrons. Our Hall coefficients missed their lab check, which was fixed beforehand for equal paths. In 15 nonmagnetic compounds at room temperature, two of them silicides and none an aluminide, the main method's differed from the measured ones by a median 59%, with one sign wrong, and 5 of 14 elements' signs were wrong too. For equal times the compounds' differed by 57%, with no sign wrong. With the phonons' own scattering they differed by 39%, with no sign wrong, in the 14 that gave a value. Most of the measurements are of films or were read off figures, and three doubtful ones were left out. Other studies of three of our worst misses, which we looked for only afterwards, differ from those used by up to tenfold and lie nearer to ours, so these figures may overstate our errors up to twofold."], "members": [{"member": "SrNi2P2 (I4/mmm)", "note": "In HSE06 the program warned of a possible lower state, with a gap or unpaired spins, though true metals can get that warning too. None was searched for. For a field along at least one axis, the Hall coefficient's sign depends on the scattering. In r²SCAN its bands' parts of the mean Hall coefficient for equal paths nearly cancel, so unequal scattering could change even its sign. In r²SCAN its ρλ differs 3-fold between directions, so a polycrystal's Hall coefficient can lie far from this mean.", "r²SCAN": 0.056, "PBEsol": -0.021, "LAK": 0.123, "HSE06": 0.148, "r²SCAN with spin–orbit coupling": 0.036}, {"member": "SrNi2Ge2 (I4/mmm)", "note": "In HSE06 the program warned of a possible lower state, with a gap or unpaired spins, though true metals can get that warning too. None was searched for. In r²SCAN its bands' parts of the mean Hall coefficient for equal paths nearly cancel, so unequal scattering could change even its sign.", "r²SCAN": 0.243, "PBEsol": 0.267, "LAK": 0.248, "HSE06": 0.248, "r²SCAN with spin–orbit coupling": 0.278}, {"member": "SrNi2As2 (I4/mmm)", "note": "In HSE06 the program warned of a possible lower state, with a gap or unpaired spins, though true metals can get that warning too. None was searched for. In r²SCAN its bands' parts of the mean Hall coefficient for equal paths nearly cancel, so unequal scattering could change even its sign. In r²SCAN its ρλ differs 2.3-fold between directions, so a polycrystal's Hall coefficient can lie far from this mean.", "r²SCAN": 0.073, "PBEsol": 0.152, "LAK": 0.069, "HSE06": -0.086, "r²SCAN with spin–orbit coupling": 0.075}, {"member": "SrNi2Sb2 (I4/mmm)", "note": "In HSE06 the program warned of a possible lower state, with a gap or unpaired spins, though true metals can get that warning too. None was searched for.", "r²SCAN": 1.36, "PBEsol": 1.48, "LAK": 1.35, "HSE06": 0.946, "r²SCAN with spin–orbit coupling": 1.36}], "agreement": {"margin": 0.05, "all methods": {"on_each_member's_sign": {"agree": 2, "disagree": 1, "too_close_to_tell": 1}, "on_each_pair's_order": {"agree": 5, "disagree": 1}}, "PBEsol against r²SCAN": {"on_each_member's_sign": {"agree": 3, "disagree": 0, "too_close_to_tell": 1}, "on_each_pair's_order": {"agree": 5, "disagree": 0, "too_close_to_tell": 1}, "mean_difference": 0.0365, "mean_absolute_difference_as_percent_of_the_mean_size": 17.3, "mean_absolute_difference_in_changes_between_members_as_percent_of_their_mean_size": 15.8}, "LAK against r²SCAN": {"on_each_member's_sign": {"agree": 4, "disagree": 0}, "on_each_pair's_order": {"agree": 5, "disagree": 0, "too_close_to_tell": 1}, "mean_difference": 0.0145, "mean_absolute_difference_as_percent_of_the_mean_size": 5.0, "mean_absolute_difference_in_changes_between_members_as_percent_of_their_mean_size": 5.9}, "HSE06 against r²SCAN": {"on_each_member's_sign": {"agree": 3, "disagree": 1}, "on_each_pair's_order": {"agree": 5, "disagree": 0, "too_close_to_tell": 1}, "mean_difference": -0.119, "mean_absolute_difference_as_percent_of_the_mean_size": 38.7, "mean_absolute_difference_in_changes_between_members_as_percent_of_their_mean_size": 41.2}, "r²SCAN with spin–orbit coupling against r²SCAN": {"on_each_member's_sign": {"agree": 3, "disagree": 0, "too_close_to_tell": 1}, "on_each_pair's_order": {"agree": 5, "disagree": 0, "too_close_to_tell": 1}, "mean_difference": 0.00425, "mean_absolute_difference_as_percent_of_the_mean_size": 3.3, "mean_absolute_difference_in_changes_between_members_as_percent_of_their_mean_size": 4.1}}}, {"quantity": "the mean weak-field Hall coefficient at 295 K, for equal relaxation times, in 1e-10 m³/C", "methods_and_checks": ["Plane-wave PAW DFT, on perfect crystals at zero pressure, some of which may really be disordered, or stable only at another pressure or temperature. The main method is r²SCAN. Every method takes the main one's 0 K lattice. The transport is semiclassical, and the scattering isn't calculated: all states are assumed to have equal times. The mean is a third of the Hall tensor's trace, and is negative for electrons. Our Hall coefficients missed their lab check, which was fixed beforehand for equal paths. In 15 nonmagnetic compounds at room temperature, two of them silicides and none an aluminide, the main method's differed from the measured ones by a median 59%, with one sign wrong, and 5 of 14 elements' signs were wrong too. For equal times the compounds' differed by 57%, with no sign wrong. With the phonons' own scattering they differed by 39%, with no sign wrong, in the 14 that gave a value. Most of the measurements are of films or were read off figures, and three doubtful ones were left out. Other studies of three of our worst misses, which we looked for only afterwards, differ from those used by up to tenfold and lie nearer to ours, so these figures may overstate our errors up to twofold."], "members": [{"member": "SrNi2P2 (I4/mmm)", "note": "In HSE06 the program warned of a possible lower state, with a gap or unpaired spins, though true metals can get that warning too. None was searched for. For a field along at least one axis, the Hall coefficient's sign depends on the scattering. In r²SCAN its bands' parts of the mean Hall coefficient for equal paths nearly cancel, so unequal scattering could change even its sign. In r²SCAN its ρλ differs 3-fold between directions, so a polycrystal's Hall coefficient can lie far from this mean.", "r²SCAN": 0.261, "PBEsol": 0.113, "LAK": 0.344, "HSE06": 0.35, "r²SCAN with spin–orbit coupling": 0.274}, {"member": "SrNi2Ge2 (I4/mmm)", "note": "In HSE06 the program warned of a possible lower state, with a gap or unpaired spins, though true metals can get that warning too. None was searched for. In r²SCAN its bands' parts of the mean Hall coefficient for equal paths nearly cancel, so unequal scattering could change even its sign.", "r²SCAN": 1.31, "PBEsol": 1.2, "LAK": 1.29, "HSE06": 1.29, "r²SCAN with spin–orbit coupling": 1.3}, {"member": "SrNi2As2 (I4/mmm)", "note": "In HSE06 the program warned of a possible lower state, with a gap or unpaired spins, though true metals can get that warning too. None was searched for. In r²SCAN its bands' parts of the mean Hall coefficient for equal paths nearly cancel, so unequal scattering could change even its sign. In r²SCAN its ρλ differs 2.3-fold between directions, so a polycrystal's Hall coefficient can lie far from this mean.", "r²SCAN": 0.386, "PBEsol": 0.423, "LAK": 0.372, "HSE06": 0.251, "r²SCAN with spin–orbit coupling": 0.432}, {"member": "SrNi2Sb2 (I4/mmm)", "note": "In HSE06 the program warned of a possible lower state, with a gap or unpaired spins, though true metals can get that warning too. None was searched for.", "r²SCAN": 1.59, "PBEsol": 1.58, "LAK": 1.58, "HSE06": 1.31, "r²SCAN with spin–orbit coupling": 1.52}], "agreement": {"margin": 0.05, "all methods": {"on_each_member's_sign": {"agree": 4, "disagree": 0}, "on_each_pair's_order": {"agree": 4, "disagree": 1, "too_close_to_tell": 1}}, "PBEsol against r²SCAN": {"on_each_member's_sign": {"agree": 4, "disagree": 0}, "on_each_pair's_order": {"agree": 6, "disagree": 0}, "mean_difference": -0.0578, "mean_absolute_difference_as_percent_of_the_mean_size": 8.6, "mean_absolute_difference_in_changes_between_members_as_percent_of_their_mean_size": 13.3}, "LAK against r²SCAN": {"on_each_member's_sign": {"agree": 4, "disagree": 0}, "on_each_pair's_order": {"agree": 5, "disagree": 0, "too_close_to_tell": 1}, "mean_difference": 0.00975, "mean_absolute_difference_as_percent_of_the_mean_size": 3.6, "mean_absolute_difference_in_changes_between_members_as_percent_of_their_mean_size": 6.4}, "HSE06 against r²SCAN": {"on_each_member's_sign": {"agree": 4, "disagree": 0}, "on_each_pair's_order": {"agree": 4, "disagree": 1, "too_close_to_tell": 1}, "mean_difference": -0.0865, "mean_absolute_difference_as_percent_of_the_mean_size": 14.8, "mean_absolute_difference_in_changes_between_members_as_percent_of_their_mean_size": 24.9}, "r²SCAN with spin–orbit coupling against r²SCAN": {"on_each_member's_sign": {"agree": 4, "disagree": 0}, "on_each_pair's_order": {"agree": 6, "disagree": 0}, "mean_difference": -0.00525, "mean_absolute_difference_as_percent_of_the_mean_size": 3.9, "mean_absolute_difference_in_changes_between_members_as_percent_of_their_mean_size": 7.6}}}, {"quantity": "the transverse magnetoresistance at 295 K, in 10 T and for a path of 10 nm, in %", "methods_and_checks": ["Plane-wave PAW DFT, on perfect crystals at zero pressure, some of which may really be disordered, or stable only at another pressure or temperature. The main method is r²SCAN. Every method takes the main one's 0 K lattice. The transport is semiclassical, and the scattering isn't calculated: all states are assumed to have equal paths. It's a mean over three axes at right angles, and has no lab check."], "members": [{"member": "SrNi2P2 (I4/mmm)", "note": "In HSE06 the program warned of a possible lower state, with a gap or unpaired spins, though true metals can get that warning too. None was searched for.", "r²SCAN": 1.1, "PBEsol": 1.1, "LAK": 0.95, "HSE06": 0.88, "r²SCAN with spin–orbit coupling": 0.92}, {"member": "SrNi2Ge2 (I4/mmm)", "note": "In HSE06 the program warned of a possible lower state, with a gap or unpaired spins, though true metals can get that warning too. None was searched for.", "r²SCAN": 1.3, "PBEsol": 1.4, "LAK": 1.3, "HSE06": 1.4, "r²SCAN with spin–orbit coupling": 1.2}, {"member": "SrNi2As2 (I4/mmm)", "note": "In HSE06 the program warned of a possible lower state, with a gap or unpaired spins, though true metals can get that warning too. None was searched for.", "r²SCAN": 1.1, "PBEsol": 1.1, "LAK": 1.1, "HSE06": 1.1, "r²SCAN with spin–orbit coupling": 1.0}, {"member": "SrNi2Sb2 (I4/mmm)", "note": "In HSE06 the program warned of a possible lower state, with a gap or unpaired spins, though true metals can get that warning too. None was searched for.", "r²SCAN": 0.73, "PBEsol": 0.75, "LAK": 0.71, "HSE06": 0.74, "r²SCAN with spin–orbit coupling": 0.65}], "agreement": {"margin": 0.01, "all methods": {"on_each_member's_sign": {"agree": 4, "disagree": 0}, "on_each_pair's_order": {"agree": 5, "disagree": 0, "too_close_to_tell": 1}}, "PBEsol against r²SCAN": {"on_each_member's_sign": {"agree": 4, "disagree": 0}, "on_each_pair's_order": {"agree": 5, "disagree": 0, "too_close_to_tell": 1}, "mean_difference": 0.03, "mean_absolute_difference_as_percent_of_the_mean_size": 2.8, "mean_absolute_difference_in_changes_between_members_as_percent_of_their_mean_size": 18.7}, "LAK against r²SCAN": {"on_each_member's_sign": {"agree": 4, "disagree": 0}, "on_each_pair's_order": {"agree": 5, "disagree": 0, "too_close_to_tell": 1}, "mean_difference": -0.0425, "mean_absolute_difference_as_percent_of_the_mean_size": 4.0, "mean_absolute_difference_in_changes_between_members_as_percent_of_their_mean_size": 27.5}, "HSE06 against r²SCAN": {"on_each_member's_sign": {"agree": 4, "disagree": 0}, "on_each_pair's_order": {"agree": 5, "disagree": 0, "too_close_to_tell": 1}, "mean_difference": -0.0275, "mean_absolute_difference_as_percent_of_the_mean_size": 7.8, "mean_absolute_difference_in_changes_between_members_as_percent_of_their_mean_size": 56.7}, "r²SCAN with spin–orbit coupling against r²SCAN": {"on_each_member's_sign": {"agree": 4, "disagree": 0}, "on_each_pair's_order": {"agree": 5, "disagree": 0, "too_close_to_tell": 1}, "mean_difference": -0.115, "mean_absolute_difference_as_percent_of_the_mean_size": 10.9, "mean_absolute_difference_in_changes_between_members_as_percent_of_their_mean_size": 17.5}}}]}